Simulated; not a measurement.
{"formula": "Rh", "space_group": "Fm-3m", "property": "the elastic constants, and the bulk, shear and Young's moduli", "method": {"name": "small strains, starting from the crystal as relaxed in AM05", "program": "VASP 6.6.1", "run_in": "AM05", "as_run": ["VASP strained the relaxed crystal, in AM05."], "in_general": "The cell is strained slightly along each independent direction, its atoms are relaxed, and the elastic constants are read from the stresses, in the ground state's own method and magnetic order. The moduli are Hill's means for a dense polycrystal at 0 K. They say how a perfect crystal gives at first, and nothing of when it yields or breaks. Our DFT code, VASP or ABINIT gives the forces and stresses, and our own scripts fit the constants to them. Outside our DFT code they also relax the atoms, and they correct VASP's stress for its cutoff."}, "notes": ["VASP strained the relaxed crystal, in AM05."], "values": {"bulk_modulus_in_GPa": 299, "shear_modulus_in_GPa": 177, "Young's_modulus_in_GPa": 444}, "structure": {"cell": {"a": 3.773}, "sites": [["Rh", "4a", 0, 0, 0]], "relaxed_in": "AM05", "starting_structure": "a measured one from the Crystallography Open Database"}, "notes_on_the_results": {"notes": ["Elastic constants in GPa (atoms relaxed under strains of about 2%): C₁₁ = 475, C₁₂ = 211, C₄₄ = 216.", "A polycrystal, by Hill's mean: bulk modulus 299 GPa, shear modulus 177 GPa, Young's modulus 444 GPa, Poisson's ratio 0.25."]}, "run_times": {"this_calculation": ["The learned potential PET-OMat, finite-difference Hessian to precondition DFT's relaxation, 2 runs (1 atom): 1 s each on 4 vCPUs (AMD EPYC).", "VASP, AM05 relaxation in a fixed cell for the elastic constants, 2 runs (1 atom, 30×30×30 k-mesh, 1 step): 63 to 80 s each on 16 vCPUs (Intel Xeon).", "Together these used 38 vCPU-minutes."]}}